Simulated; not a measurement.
{"formula": "ThPu2O6", "space_group": "P-3m1", "property": "effective masses", "method": {"name": "r²SCAN without spin–orbit coupling or phonons, as the bare bands' conductivity masses, averaged over each edge's carriers at 300 K", "program": "The DFT code and BoltzTraP2 26.3.1"}, "notes": ["A carrier's mass is the harmonic mean over directions.", "The distance to the next band is the least at one k-point, among the states within 0.1 eV of the edge.", "A density-of-states mass is that of one band with both spins which would hold as many carriers.", "The moments are held in their order, which a real crystal may have lost at 300 K. Another order, even of nearly the same energy, can halve or double a heavy mass.", "Values are capped at 50 mₑ. A heavier mass is only rough, and the interpolation's noise can make it far too light.", "In reality an actinide's 5f bands are much changed by spin–orbit coupling and by correlation, which are left out, so the figures for any edge that is made of them are only a rough guide.", "The remaining notes are on the crystal's structure and ground state.", "A partly filled 5f shell has several states in r²SCAN, and a calculation can end in one that is up to 0.1 eV per atom above the lowest, with another gap and another ranking of the magnetic orders.", "r²SCAN puts the filled 5f levels of plutonium too high and the empty ones too low, so the real gap may be much wider than r²SCAN's, as it was by 1.5 to 2 eV in our tests of three dioxides.", "With spin–orbit coupling a gap in r²SCAN is usually too narrow, so it needn't be nearer the real one than the gap without.", "r²SCAN can choose the wrong magnetic order, or give one to a crystal that really has none."], "caution": "Some of these results are doubtful; see the notes after them.", "structure": {"cell": {"a": 3.859, "c": 9.537}, "sites": [["Th", "1a", 0, 0, 0], ["Pu", "2d", "1/3", "2/3", 0.337], ["O", "2c", 0, 0, 0.2585], ["O", "2d", "1/3", "2/3", 0.0878], ["O", "2d", "1/3", "2/3", 0.5851]], "relaxed_in": "r²SCAN", "starting_structure": "a guess, made by putting other elements into another crystal's structure, and relaxing or resizing it with learned potentials"}, "values": {"electron_mass_mₑ": 5.5, "electron_masses_by_direction_mₑ": {"in the ab plane": 3.8, "along c": "over 50"}, "electron_density_of_states_mass_mₑ": 5.5, "effective_density_of_conduction_states_at_300_K_per_cm3": 3.2e+20, "conduction_bottom_at": "K", "distance_to_the_next_conduction_band_of_its_spin_eV": 0.12, "distance_to_the_conduction_bottom_of_the_other_spin_eV": 0.99, "hole_mass_mₑ": 6.6, "hole_masses_by_direction_mₑ": {"in the ab plane": 4.7, "along c": 31}, "hole_density_of_states_mass_mₑ": 4.4, "effective_density_of_valence_states_at_300_K_per_cm3": 2.3e+20, "valence_top_at": "Γ", "distance_to_the_next_valence_band_of_its_spin_eV": 0.41, "distance_to_the_valence_top_of_the_other_spin_eV": 1.63}, "ground_state": {"method": "r²SCAN", "program": "dft", "energy_above_hull_meV_per_atom": 14, "magnetic_order": "ferromagnetic", "kind_of_order_is_decided_in_this_method": false}, "notes_on_the_results": {"notes": ["Spin–orbit coupling, which is left out, takes much of r²SCAN's gap, so the real masses may be far from these, and even several times lighter.", "Electrons, whose edge lies at K: 3.79 mₑ in the ab plane and 66 along c, with a harmonic mean of 5.52. Their density-of-states mass, that of one band with both spins which would hold as many carriers as all their valleys do, is 5.48 mₑ. At the edge's own wavevector, the next band of its spin lies 0.23 eV higher. Among the states within 0.1 eV of the edge, that vertical distance falls to about 0.12 eV. The other spin's edge lies about 0.99 eV higher.", "The gap of these bands, 0.70 eV, is well under HSE06's, 2.25, so their edges may be other states than the real ones, or have other shapes.", "The remaining notes are on the crystal's structure and ground state.", "The ground state's moments on plutonium are the spins alone, without the orbital moments that spin–orbit coupling brings. The real moments on plutonium, and their order, may be quite different, or they may vanish.", "The magnetic order is undecided, since the lowest states are too close to rank with confidence."], "on_the_method": {"known_error": "We have no test on magnets or on bands as narrow as its electrons' and holes', whose masses depend strongly on the functional, and whose real carriers often hop as small polarons."}}, "run_times": {"this_property": ["r²SCAN single point with band energies, 4 runs (9 atoms, 400 k-points, spin-polarised): from 26 s (bands at 60 k-points) to 43 s (bands at 320 k-points) on 16 vCPUs (Intel Xeon), summing to 2.0 min.", "BoltzTraP2, band interpolation and Boltzmann transport (9 atoms, 6 bands, 81 irreducible k-points): 7 s on 4 vCPUs (AMD EPYC).", "Together these used 33 vCPU-minutes."]}}